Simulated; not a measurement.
{"film": "amorphous Sn–Zn oxide (Sn:Zn = 1:1)", "defect": "one added H", "series": "Added H atoms in amorphous Sn–Zn oxide (Sn:Zn = 1:1), from site to site", "method": "Plane-wave PAW DFT in our DFT code, at the one k-point (¼, ¼, ¼) and at the film's own fixed lattice. r²SCAN found the structures, with the middle of a smooth cutoff at 330 eV in the searches and then at 540 eV. HSE06, DD-PBE0 and HISS are single points at those structures, at 510 eV. DD-PBE0 has 1/ε∞ = 0.263 of exact exchange, by the film's calculated ε∞, and HISS is a double range-separated hybrid. An even number of electrons was relaxed without spin, and then tested for a lower magnetic state in r²SCAN, but in the hybrids only at saddles with a narrow gap. \"HSE06, relaxed\" is no single point, but has each structure converged again in HSE06. At each charge DFT relaxed starting structures about the site, and for a full shell that stayed there a learned potential proposed more. The lowest form at the site was taken, which needn't be the lowest in the cell. Where hops were searched, it then settled, step by step, into any lower minimum that it reaches with its electrons kept, either over less than 0.2 eV or, if that minimum is no hop away, by a way no higher than its lowest hop. Values are for the settled form unless they say otherwise. H was searched throughout one sphere, of radius 3.5 Å about an O, so its forms lie at different places. At +1 it's a hydroxyl. At −1 it was searched as H⁻ on metal, and separately as a hydroxyl beside two electrons that metals trap within 4.2 Å of the H, and a level takes the lower of those in each method unless it says otherwise. That second search mostly began by drawing two metals together as the O between them made way, or by making room for a lone pair on any Sn, Sb or Ge. It had no learned potential, hops or settling, so how fast its form arises is unknown, and charge 0 wasn't started from it. A hop moves an O or H by over 1.5 Å to another site, or changes what an H is bonded to. It keeps any trapped electrons at every minimum and saddle on its way, and in r²SCAN has a barrier back of at least 0.15 eV. Its barrier is r²SCAN's highest saddle over the start, with no zero-point energy or correction for images. Where it has several, those within 0.1 eV of that one were tested too, and some lower ones, as where its prefactor is large. Its rate adds the waiting time over any of them that lengthens the wait by a quarter or more in some method. An untested one may still be the slowest. A rate is along that one way, and counts no time in any minimum but the start. A hop's end may fall further. A single hop may be undone, so these aren't the activation energies of diffusion. Climbing-image nudged elastic bands (NEBs) ran towards the likeliest neighbouring minima. A saddle was sought at each hump, and any that converged was relaxed down both sides, until saddles, or NEBs with no hump, joined the two ends, or a few rounds had run. The lowest hops found are given, with each sort of end in turn. Rates are from harmonic transition-state theory with quantum modes and no thermal expansion, times Skodje and Truhlar's tunnelling factor for a parabolic barrier. A prefactor is one saddle's rate divided by exp(−barrier/kT), so it includes the zero-point energy, which the barrier leaves out. Every method's rate has r²SCAN's prefactor, in which any other mode within 15 cm⁻¹ of zero counts as 15. The modes are the whole cell's, at the lower cutoff. Structures and charges are r²SCAN's. A metal counts as bonded to O and to H within 2.6 and 2.35 Å for Sn and 2.5 and 2.25 Å for Zn. A bond to O is broken or made if it passes that by 0.15 Å on both sides. Coordinates are in Å from the O, the vacant site, the H or the middle of two H.", "film's_making": "The film is modelled by 6 cubic and periodic cells of 155 atoms, with no surface and no hydrogen of their own. They're fully oxidised (Sn at +4, Zn at +2), so no cation dopes them, and they have no carriers. A learned potential cooled each from a melt, at 30 K/ps from 1,900 to 700 K, at no pressure. Its cations began mixed at random, and cells so small can't show whether they would separate. r²SCAN relaxed the cells to zero pressure, though a cube keeps a shear stress, mostly of 1 to 2 GPa, and aged them: it put a vacancy (neutral, and +2) or a proton at each O, or a hydride beside each metal atom, relaxed, undid that and relaxed again, and kept forms that were over 0.04 eV lower with no O–O or metal–metal bond. A wider search can still find lower ones. A sputtered or ALD film isn't made so, and its structure may differ.", "known_errors": "A random sample of defects was repeated, across some tens of amorphous oxides of In or Sn with various other cations. At the same structures, 55 r²SCAN barriers differed in VASP by 0.04 eV (root mean square; 5% of their mean). Against the RPA at the same structures, 227 barriers differed by 14% of their mean in r²SCAN, 8% in HSE06, 7% in DD-PBE0 and 18% in HISS (root mean squares). On average r²SCAN's were 7% lower, and HISS's 7% higher. The following tests are of the same methods in amorphous In–Ga–Zn oxides, and not in this film. At 34 sites r²SCAN's search was repeated with twice the effort and another seed. Of their 50 lowest barriers, 37 stayed within 0.05 eV. The rest moved by a median of 24%, and three several-fold, mostly as the defect began in another form. At the full cutoff and with opposite finite differences, 12 hops' r²SCAN prefactors moved by 0.08 of a decade (root mean square; 20%), but the harmonic approximation itself wasn't tested. Converged again in cells eight times as large, in r²SCAN at the lower cutoff, 61 barriers moved by 0.10 eV (root mean square; 12% of their mean), and most where the defect rearranges the film widely. Nine more had saddles whose filled level lay over r²SCAN's conduction edge or within 0.3 eV of it, and at least four of those ionised. Even with their electrons kept at the defect, the nine fell by 25% on average (17% in HSE06 at those structures), and two by over 75%. ", "lab_check": "Nothing that this method gives for defects in this film has been checked against measurements. Against six measured amorphous oxides with Sn or Mg, HSE06's gaps were on average 31% too narrow, and HISS's and DD-PBE0's 12 and 15% off (root mean squares). What follows is of the same method in oxides of In, Ga and Zn alone. We found no measurement of single hops in a film, or of H⁻'s, so only H⁺'s long-range diffusion was tested. For H⁺ in crystalline In₂O₃, HSE06's diffusivity at 450 °C was 6 times the measured one, within our bar of 30 times, but its activation energy was 44% (0.21 eV) too high, which misses our bar of 25%. In amorphous InGaZnO₄, HSE06's diffusivity (a geometric mean of eight cells) was off from four measured ones by a factor of 12 (from the logarithms' root mean square), within the bar of 30, being about 12 times too low at 100 °C and 19 times too high at 400. Its activation energy was 54% (0.44 eV) over the slope through those four, which misses the bar of 25%, and the other methods' were 46 to 68% over. The search was widened after the first comparison, in which HSE06 had a factor of 14 and 61%. The four are from one study, by way of a later paper's figure, of films rich in H whose ratio we took to be 1:1:1, and don't lie on one line: deuterium's slope up to 200 °C is 0.89 eV, and H's from 300 °C is 1.29. In crystalline ZnO, where we set no bar as measured slopes disagree, HSE06's diffusivity at 300 °C was about 85 times two measured ones, which traps may lower. Models of films' anneals and transistors' drift that were built on like calculations have missed their tests against measurements.", "cell": {"atoms": "Sn31 Zn31 O93", "side_Å": 12.52, "film's_density_g/cm³": 6.2}, "site": "cell 5, site 109, an O that was chosen at random, apart from its cell's others", "charges": [{"charge": "+1", "start": {"hydrogen_is": "a hydroxyl", "hydrogen": [{"nearest_O_Å": 1.018, "next_O_Å": 1.58, "between_those_O_Å": 2.58, "nearest_O's_metals": "Sn at 2.03 Å (5 O), Zn at 2.07 Å (4 O), Zn at 2.19 Å (4 O)", "Bader_charge_e": 0.63}]}, "search": "36 relaxations at neighbouring places, 65 NEBs and 88 saddles", "hops": [{"hop": "the proton moves to another O", "saddles_on_the_way": 2, "at_the_highest": "a rearrangement on the way", "H_moves_Å": [0.63], "film's_change": {"furthest_move": "Zn by 2.10 Å", "move_over_0.5_Å": "2 Zn and 1 O", "bonds_broken": "2 Sn–O and 3 Zn–O", "bonds_made": "4 Zn–O"}, "saddle": {"its_unstable_mode_moves_most": "Zn", "hydrogen": [{"nearest_O_Å": 0.996, "next_O_Å": 1.65, "between_those_O_Å": 2.64, "nearest_O's_metals": "Zn at 1.99 Å (4 O), Sn at 2.02 Å (6 O)", "Bader_charge_e": 0.61}], "moving_O's_metals": "Zn at 1.99 Å (4 O), Sn at 1.99 Å (6 O), Zn at 2.12 Å (5 O), Zn at 2.38 Å (5 O)", "atoms_within_3.5_Å_of_the_moving_O_xyz": "O 0.00 0.00 0.00; Zn -0.92 -1.63 -0.66; Sn -0.37 1.88 -0.54; Zn -0.85 -0.30 1.92; Zn 2.15 -0.17 1.01; O -2.05 -1.47 0.90; O -0.41 1.73 2.05; O 1.46 1.93 -1.48; O 2.62 -0.61 -0.91; O 0.73 -2.80 -0.64; O 1.02 -0.42 2.89; O -2.26 2.27 0.11; O 0.71 -0.59 -3.25; Sn 2.30 0.49 -2.59", "imaginary_wavenumber_cm⁻¹": 68}, "end": {"hydrogen_is": "a hydroxyl", "hydrogen": [{"nearest_O_Å": 0.992, "next_O_Å": 1.69, "between_those_O_Å": 2.68, "nearest_O's_metals": "Zn at 1.98 Å (4 O), Sn at 2.02 Å (6 O)", "Bader_charge_e": 0.61}]}, "end_over_the_start_eV": {"r²SCAN": 0.09, "HSE06": 0.11, "DD-PBE0": 0.11, "HISS": 0.14, "HSE06, relaxed": 0.11}, "barrier_eV": {"r²SCAN": 0.27, "HSE06": 0.34, "DD-PBE0": 0.36, "HISS": 0.49, "HSE06, relaxed": 0.34}, "barrier's_range_across_methods": {"eV": 0.21, "percent_of_their_mean": 59}, "zero-point_change_eV": -0.06, "rates": {"100 °C": {"prefactor_THz": 42.0, "log10_of_the_rate_per_second": {"r²SCAN": 9.9, "HSE06": 9.0, "DD-PBE0": 8.8, "HISS": 7.1, "HSE06, relaxed": 9.0}, "range_in_decades": 2.9, "H's_rate_over_D's": 0.9}, "250 °C": {"prefactor_THz": 36.0, "log10_of_the_rate_per_second": {"r²SCAN": 10.9, "HSE06": 10.3, "DD-PBE0": 10.1, "HISS": 8.9, "HSE06, relaxed": 10.3}, "range_in_decades": 2.1, "H's_rate_over_D's": 0.9}, "400 °C": {"prefactor_THz": 35.0, "log10_of_the_rate_per_second": {"r²SCAN": 11.5, "HSE06": 11.0, "DD-PBE0": 10.9, "HISS": 9.9, "HSE06, relaxed": 11.0}, "range_in_decades": 1.6, "H's_rate_over_D's": 0.9}}}, {"hop": "the proton moves to another O", "saddles_on_the_way": 2, "at_the_highest": "H turns on its O", "H_moves_Å": [3.36], "film's_change": {"furthest_move": "O by 0.78 Å", "move_over_0.5_Å": "1 O"}, "saddle": {"its_unstable_mode_moves_most": "H", "hydrogen": [{"nearest_O_Å": 0.968, "next_O_Å": 2.36, "between_those_O_Å": 3.11, "nearest_O's_metals": "Sn at 1.99 Å (5 O), Zn at 2.06 Å (4 O)", "Bader_charge_e": 0.59}], "atoms_within_3.5_Å_of_the_moving_H_xyz": "H 0.00 0.00 0.00; O 0.68 0.40 0.56; Zn 0.97 -1.13 -1.58; O -0.36 -0.09 -2.33; Sn -0.14 1.21 2.18; O -1.73 -0.04 2.12; O 1.20 -2.49 -0.25; Zn 2.74 0.45 0.47; O -1.56 -2.24 -1.00; O -0.58 2.92 -0.58; O 2.71 -0.14 -1.38; Zn -2.24 2.06 -0.81; O 0.49 -1.77 2.67; Zn -1.39 -2.12 2.22; O -2.97 0.45 -1.67; Sn -2.04 -1.15 -2.55", "imaginary_wavenumber_cm⁻¹": 432}, "end": {"hydrogen_is": "a hydroxyl", "hydrogen": [{"nearest_O_Å": 1.018, "next_O_Å": 1.63, "between_those_O_Å": 2.63, "nearest_O's_metals": "Zn at 1.95 Å (5 O), Zn at 2.03 Å (4 O), Sn at 2.17 Å (6 O)", "Bader_charge_e": 0.63}]}, "end_over_the_start_eV": {"r²SCAN": 0.26, "HSE06": 0.26, "DD-PBE0": 0.25, "HISS": 0.21, "HSE06, relaxed": 0.25}, "barrier_eV": {"r²SCAN": 0.49, "HSE06": 0.49, "DD-PBE0": 0.49, "HISS": 0.44, "HSE06, relaxed": 0.49}, "barrier's_range_across_methods": {"eV": 0.06, "percent_of_their_mean": 12}, "zero-point_change_eV": -0.01, "rates": {"100 °C": {"prefactor_THz": 10.0, "log10_of_the_rate_per_second": {"r²SCAN": 6.4, "HSE06": 6.3, "DD-PBE0": 6.4, "HISS": 7.1, "HSE06, relaxed": 6.3}, "range_in_decades": 0.7, "H's_rate_over_D's": 1.3}, "250 °C": {"prefactor_THz": 12.0, "log10_of_the_rate_per_second": {"r²SCAN": 8.4, "HSE06": 8.3, "DD-PBE0": 8.4, "HISS": 8.8, "HSE06, relaxed": 8.3}, "range_in_decades": 0.5, "H's_rate_over_D's": 1.2}, "400 °C": {"prefactor_THz": 13.0, "log10_of_the_rate_per_second": {"r²SCAN": 9.5, "HSE06": 9.4, "DD-PBE0": 9.5, "HISS": 9.8, "HSE06, relaxed": 9.4}, "range_in_decades": 0.4, "H's_rate_over_D's": 1.2}}}, {"hop": "the proton moves to another O", "saddles_on_the_way": 3, "H_moves_Å": [2.83], "film's_change": {"furthest_move": "Zn by 1.00 Å", "move_over_0.5_Å": "1 Zn", "bonds_broken": "1 Zn–O", "bonds_made": "1 Zn–O"}, "saddle": {"its_unstable_mode_moves_most": "H", "hydrogen": [{"nearest_O_Å": 1.221, "next_O_Å": 1.24, "between_those_O_Å": 2.34, "nearest_O's_metals": "Sn at 1.99 Å (5 O), Zn at 2.13 Å (5 O), Sn at 2.26 Å (5 O)", "Bader_charge_e": 0.61}], "atoms_within_3.5_Å_of_the_moving_H_xyz": "H 0.00 0.00 0.00; O 0.05 0.85 0.88; O -0.59 -1.02 -0.38; Sn -1.84 -0.38 1.02; Zn 1.35 -1.97 -0.46; O 1.41 1.32 -1.58; Sn 0.83 2.47 0.02; O 2.21 -1.01 0.97; Zn 1.03 -0.20 2.46; O 1.11 -1.59 -2.36; O -2.19 1.43 -1.64; O -1.08 -0.63 2.84; Zn -0.88 -2.13 -2.08; O -2.88 1.34 0.86", "imaginary_wavenumber_cm⁻¹": 1052}, "end": {"hydrogen_is": "a hydroxyl", "hydrogen": [{"nearest_O_Å": 0.987, "next_O_Å": 1.83, "between_those_O_Å": 2.56, "nearest_O's_metals": "Sn at 2.03 Å (5 O), Zn at 2.21 Å (5 O), Sn at 2.36 Å (5 O)", "Bader_charge_e": 0.62}]}, "end_over_the_start_eV": {"r²SCAN": 0.63, "HSE06": 0.63, "DD-PBE0": 0.63, "HISS": 0.62, "HSE06, relaxed": 0.63}, "barrier_eV": {"r²SCAN": 0.84, "HSE06": 0.86, "DD-PBE0": 0.87, "HISS": 0.91, "HSE06, relaxed": 0.86}, "barrier's_range_across_methods": {"eV": 0.06, "percent_of_their_mean": 7}, "zero-point_change_eV": -0.11, "rates": {"100 °C": {"prefactor_THz": 280.0, "log10_of_the_rate_per_second": {"r²SCAN": 3.0, "HSE06": 2.8, "DD-PBE0": 2.7, "HISS": 2.2, "HSE06, relaxed": 2.8}, "range_in_decades": 0.8, "H's_rate_over_D's": 3.9}, "250 °C": {"prefactor_THz": 95.0, "log10_of_the_rate_per_second": {"r²SCAN": 5.8, "HSE06": 5.7, "DD-PBE0": 5.6, "HISS": 5.3, "HSE06, relaxed": 5.7}, "range_in_decades": 0.6, "H's_rate_over_D's": 2.6}, "400 °C": {"prefactor_THz": 57.0, "log10_of_the_rate_per_second": {"r²SCAN": 7.4, "HSE06": 7.3, "DD-PBE0": 7.2, "HISS": 7.0, "HSE06, relaxed": 7.3}, "range_in_decades": 0.5, "H's_rate_over_D's": 2.1}}}], "notes": ["It also shifts to and from a neighbouring place, over less than 0.2 eV and with too low a barrier back to count as a hop."]}, {"charge": "−1", "start": {"hydrogen_is": "H on metal", "hydrogen": [{"nearest_O_Å": 2.466, "its_metals": "Sn at 1.72 Å (5 O)", "Bader_charge_e": -0.33}]}, "search": "22 relaxations at neighbouring places, 18 NEBs and 17 saddles", "ionising": "It can give electrons to the conduction band, as it becomes a hydroxyl. In r²SCAN the lowest such way found has its top 0.66 eV over the start. That is only an upper bound, and has no rate, since the band lies well over its true edge at this k-point. That way is lower than any hop that was found at this charge, so in r²SCAN it would probably ionise first.", "hops": [{"hop": "H moves among the metals", "saddles_on_the_way": 1, "H_moves_Å": [1.97], "film's_change": {"furthest_move": "O by 0.91 Å", "move_over_0.5_Å": "2 O", "bonds_broken": "2 Zn–O", "bonds_made": "2 Sn–O and 1 Zn–O"}, "saddle": {"its_unstable_mode_moves_most": "H", "hydrogen": [{"nearest_O_Å": 2.445, "its_metals": "Sn at 2.06 Å (6 O), Sn at 2.15 Å (5 O)", "Bader_charge_e": -0.46}], "atoms_within_3.5_Å_of_the_moving_H_xyz": "H 0.00 0.00 0.00; Sn -0.67 -1.92 -0.31; Sn 0.57 1.87 0.90; O 1.39 -2.01 0.12; O -2.05 -1.00 0.95; O 0.70 2.24 -1.11; Zn 2.59 -0.58 0.54; O -1.45 2.08 0.99; Zn -1.47 0.10 2.39; O 0.32 0.91 2.64; O 2.55 1.33 0.93; O -1.33 -1.49 -2.28; O 2.65 -0.14 -1.50; Zn 1.98 -1.95 -1.75; Zn -2.50 2.12 -0.55", "imaginary_wavenumber_cm⁻¹": 220}, "end": {"hydrogen_is": "H on metal", "hydrogen": [{"nearest_O_Å": 2.316, "its_metals": "Sn at 1.78 Å (5 O), Zn at 2.20 Å (4 O)", "Bader_charge_e": -0.44}]}, "end_over_the_start_eV": {"r²SCAN": 0.61, "HSE06": 0.55, "DD-PBE0": 0.55, "HISS": 0.51}, "barrier_eV": {"r²SCAN": 0.87, "HSE06": 0.92, "DD-PBE0": 0.93, "HISS": 0.99, "HSE06, relaxed": 0.91}, "barrier's_range_across_methods": {"eV": 0.12, "percent_of_their_mean": 13}, "zero-point_change_eV": -0.04, "rates": {"100 °C": {"prefactor_THz": 3.2, "log10_of_the_rate_per_second": {"r²SCAN": 0.8, "HSE06": 0.1, "DD-PBE0": -0.1, "HISS": -0.9, "HSE06, relaxed": 0.2}, "range_in_decades": 1.7, "H's_rate_over_D's": 1.6}, "250 °C": {"prefactor_THz": 2.3, "log10_of_the_rate_per_second": {"r²SCAN": 4.0, "HSE06": 3.5, "DD-PBE0": 3.4, "HISS": 2.8, "HSE06, relaxed": 3.6}, "range_in_decades": 1.2, "H's_rate_over_D's": 1.4}, "400 °C": {"prefactor_THz": 1.9, "log10_of_the_rate_per_second": {"r²SCAN": 5.8, "HSE06": 5.4, "DD-PBE0": 5.3, "HISS": 4.8, "HSE06, relaxed": 5.5}, "range_in_decades": 0.9, "H's_rate_over_D's": 1.3}}, "notes": ["At the end, relaxing in HSE06 led to another structure, with a move of 0.7 Å, so that has no value."]}, {"hop": "from H on metal to a hydroxyl", "saddles_on_the_way": 1, "H_moves_Å": [3.57], "film's_change": {"furthest_move": "Zn by 1.51 Å", "move_over_0.5_Å": "1 Zn and 3 O", "bonds_broken": "1 Sn–O and 2 Zn–O", "bonds_made": "1 Sn–O and 4 Zn–O"}, "saddle": {"its_unstable_mode_moves_most": "H", "hydrogen": [{"nearest_O_Å": 1.641, "its_metals": "Sn at 1.81 Å (5 O), Zn at 1.83 Å (3 O)", "Bader_charge_e": -0.21}], "atoms_within_3.5_Å_of_the_moving_H_xyz": "H 0.00 0.00 0.00; O 0.95 -0.33 1.29; Sn -1.69 -0.62 -0.23; Zn 1.13 -0.04 -1.44; Zn 1.85 1.28 1.12; O 1.78 1.65 -0.93; O -1.42 -1.77 1.43; O -1.02 -2.24 -1.42; Zn -0.27 -0.77 2.73; O -2.74 0.78 0.98; O -2.11 -0.01 -2.41; O 0.50 -0.66 -3.26; O 2.88 -1.09 -1.42", "imaginary_wavenumber_cm⁻¹": 861}, "end": {"hydrogen_is": "a hydroxyl", "hydrogen": [{"nearest_O_Å": 0.975, "next_O_Å": 1.94, "between_those_O_Å": 2.88, "nearest_O's_metals": "Zn at 1.91 Å (4 O), Zn at 2.01 Å (5 O)", "Bader_charge_e": 0.6}], "trapped_electrons": {"of_the_highest_filled_level": "Sn with 4 O has 21% (and gains 0.87 e), Zn with 4 O has 15% (and gains 0.26 e)", "closest_of_those_metals": "Sn–Zn at 2.57 Å, against 3.17 in the perfect film"}}, "end_over_the_start_eV": {"r²SCAN": -0.98, "HSE06": -1.08, "DD-PBE0": -1.07, "HISS": -0.92, "HSE06, relaxed": -1.1}, "barrier_eV": {"r²SCAN": 0.9, "HSE06": 0.96, "DD-PBE0": 0.98, "HISS": 1.11, "HSE06, relaxed": 0.95}, "barrier's_range_across_methods": {"eV": 0.21, "percent_of_their_mean": 21}, "zero-point_change_eV": -0.05, "rates": {"100 °C": {"prefactor_THz": 260.0, "log10_of_the_rate_per_second": {"HSE06": 1.5, "DD-PBE0": 1.2, "HISS": -0.6, "HSE06, relaxed": 1.6}, "range_in_decades": 2.2, "H's_rate_over_D's": 2.2}, "250 °C": {"prefactor_THz": 160.0, "log10_of_the_rate_per_second": {"HSE06": 5.0, "DD-PBE0": 4.8, "HISS": 3.5, "HSE06, relaxed": 5.1}, "range_in_decades": 1.6, "H's_rate_over_D's": 1.8}, "400 °C": {"prefactor_THz": 130.0, "log10_of_the_rate_per_second": {"HSE06": 7.0, "DD-PBE0": 6.8, "HISS": 5.8, "HSE06, relaxed": 7.0}, "range_in_decades": 1.2, "H's_rate_over_D's": 1.6}}, "notes": ["At the saddle, in r²SCAN, the highest filled level lies over the conduction edge or within 0.3 eV of it, so in a larger cell the band may take its electrons.", "At the end, in r²SCAN, the highest filled level lies over the conduction edge or within 0.3 eV of it, so in a larger cell the band may take its electrons."]}]}], "note_on_the_runs": "A run of rough relaxations has up to four, with the time of all and the steps of the longest.", "run_times": ["rough r²SCAN relaxations of a search, in our DFT code, 16 runs (156 atoms): 330 to 1,767 s each on 4 vCPUs (AMD EPYC, Intel Xeon).", "rough r²SCAN bands, with their saddles and descents, in our DFT code, 83 runs (156 atoms): 133 to 6,790 s each on 4 vCPUs (AMD EPYC, Intel Xeon).", "r²SCAN saddle search and single point, in our DFT code, 6 runs (156 atoms): 175 to 608 s each on 8 vCPUs (AMD EPYC, Intel Xeon).", "single points in HSE06, DD-PBE0, HISS, with the search for lower states, in our DFT code, 10 runs (156 atoms): 38 to 105 s each on one H100.", "HSE06 saddle search and single point, in our DFT code, 5 runs (156 atoms): 26 to 36 s each on one H100.", "r²SCAN relaxation and single point, in our DFT code, 5 runs (156 atoms): 186 to 482 s each on 8 vCPUs (AMD EPYC, Intel Xeon).", "HSE06 relaxation and single point, in our DFT code, 5 runs (156 atoms): 21 to 29 s each on one H100.", "the whole cell's rough r²SCAN force constants, by finite differences, in our DFT code, 7 runs (156 atoms): 147 to 180 s each on one H100."]}